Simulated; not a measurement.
{"formula": "LaPt6Ga4", "space_group": "P-6m2", "property": "optical response and colour of a metal", "method": {"name": "r²SCAN", "program": "dft", "known_error": "In our tests on 21 metals, its reflectance near 633 nm missed the measured one by 4 percentage points in the median, but by 19 to 28 in copper, TiN and AuAl₂, and in an earlier test by 38 in VN."}, "notes": ["The spectrum is that of independent particles, without local fields or spin–orbit coupling. The free electrons' damping isn't calculated, but taken as 0.1 eV. The transitions between bands are smeared by 0.1 eV, and their lifetimes, which would smooth peaks and dips, are left out.", "A reflectance is a flat surface's at normal incidence, and the colour is that of its mirror reflection in daylight. They and ε are means over polarisations. The film is free-standing and has that mean ε, and the sunlight is AM1.5G. The sphere is far smaller than the wavelength, and a value for a range is a mean over photon energy.", "r²SCAN misplaces the f levels of La, so the transitions from or to them are unreliable.", "The lowest plasmon is taken as the first energy at which ε₁ rises through zero with an ε₂ under 2, or under 5 if that zero is sharp. The strongest peak of energy loss can lie far higher. Over 8 eV ε₁ often grazes zero, so the plasmon can be many eV wide, and another zero could have counted. Its energy hasn't been tested against measurement."], "values": {"unscreened_plasma_energy_of_free_electrons_eV": 3.91, "least_unscreened_plasma_energy_over_polarisations_eV": 3.78, "polarisation_of_plasmon_and_onset": "none, as they are those of the mean ε", "lowest_plasmon_eV": 12.47, "interband_onset_eV": null, "reflectance_percent": {"450 nm": 51, "550 nm": 52, "633 nm": 56, "650 nm": 56}, "permittivity_at_633_nm": {"ε1": -0.91, "ε2": 22}, "interband_ε2": {"0.5 eV": 46, "0.75 eV": 23, "1 eV": 29, "1.25 eV": 25, "1.5 eV": 27, "2 eV": 21, "3 eV": 13, "5 eV": 8.3}, "plasmonic_quality_−ε1/ε2_at_633_nm": 0.04, "colour_CIELAB": {"L*": 78, "a*": 2, "b*": 2, "C*": 3}, "sunlight_absorbed_by_an_opaque_piece_percent": 43, "daylight_through_a_10_nm_film_percent": 24, "width_of_hyperbolic_range_eV": 0.0, "absorption_of_a_small_sphere_in_water_um2_per_um3": {"400 to 700 nm": 16, "700 to 1350 nm": 5.0}, "mean_interband_ε2_from_800_to_2500_nm": 28}, "structure": {"cell": {"a": 7.318, "c": 3.973}, "sites": [["La", "1a", 0, 0, 0], ["Pt", "3j", 0.5333, 0.4667, 0], ["Pt", "3k", 0.1982, 0.8018, 0.5], ["Ga", "1c", "1/3", "2/3", 0], ["Ga", "3k", 0.8003, 0.1997, 0.5]], "relaxed_in": "r²SCAN", "starting_structure": "a calculated one from the Alexandria database"}, "ground_state": {"method": "r²SCAN", "program": "dft", "energy_above_hull_meV_per_atom": 0, "magnetic_order": "none"}, "notes_on_the_results": {"notes": ["The free electrons' plasma energy is 3.91 eV (3.8 across c and 4.2 along c). The mean ε₁ first rises through zero at 0.89 eV, but with an ε₂ of 26 that is too damped to count as a plasmon. The lowest zero that is sharp, or has little loss, is the plasmon at 12.47 eV.", "The mean ε₂ of the transitions between bands is already over 1 at 0.3 eV, the lowest energy that is looked at, so no onset is given. A clear window, in which it stays under 1 just above the plasmon, is looked for only where the plasmon lies under 5 eV.", "At 633 nm, depending on the polarisation, it reflects 55% across c and 58% along c, a contrast of 2 points by the unrounded values.", "The absorption of a small sphere of it in water has no strong, clear peak between 0.5 and 5 eV, but rises to 56 μm² per μm³ by 5 eV. The sphere's plasmon needs ε₁ near −3.5 and a small ε₂.", "From 5.61 eV to 6.64 eV, ε₁ is negative for one polarisation and positive for another, and that is the widest of several such stretches. But to count as hyperbolic it has to be larger in size than ε₂ in both, and no such range is 0.05 eV wide. Within that stretch it comes nearest at 5.78 eV, where ε is 0.75 + 7.5i across c and −0.91 + 8.6i along c."]}, "run_times": {"this_property": ["r²SCAN single point with independent-particle optics (11 atoms, 396 k-points, 185 bands, k·p interpolation between the k-points): 2.3 min on 4 vCPUs (AMD EPYC)."]}}